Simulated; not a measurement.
{"material": "amorphous SiO₂/largely crystalline HfO₂ with an oxide layer of 75% Nb and 25% Ta", "family": "dipole layers between amorphous silica and largely crystalline hafnia", "design": {"dopant": "Ta", "codopant": "Nb", "share": 75}, "added_cations_1e14_per_cm2": {"Nb": 5.44, "Ta": 1.81}, "method": "Learned potentials made this structure. NEP89 quenched the two films, and PET-MAD relaxed them, and then, with every mass set to 25 u, melted the middle of the stack at 5000 K, held it at 3200 K for 4.5 ps, cooled it to 1400 K in 9 ps and then to 100 K, and relaxed it. r²SCAN at 500 eV (PAW, Γ point, dipole correction) then relaxed it for up to 12 steps, towards 0.12 eV/Å. Atoms tagged 0 stayed where the potentials put them, and those tagged 2 moved as one body. The undoped stacks' and crystalline oxides' values were calculated beforehand in the DFT code, with the same PAW files. A threshold shift is the vacuum step of a blank, which is the same stack with a layer of HfO₂, less this stack's.", "check_against_measurements": "This method missed its check: for six elements, differences between mean shifts were 0.32 V off, where 0.25 was allowed and predicting no change gives 0.44. That supports a large change's direction, and not its size. The other quantities are unchecked. No measured shift was compared for Nb.", "limits": "There is no silicon channel, gate metal or fixed charge, and the layer was put at the interface by hand. The potentials have no explicit long-range electrostatics. PET-MAD's energies favour large dipoles more than r²SCAN's do, so it probably exaggerates differences between layers. The slab's free faces can set its gap. The melt's height is fixed by an assumed volume for each oxide, which the added thickness mostly repeats.", "note": "This is one small glass. Its step scatters from glass to glass by 0.6 to 1.2 V, depending on the layer, so only the mean of many is a prediction. A state's shares are as the DFT code divides it among the atoms, and another division would give other shares.", "zero_of_the_shifts": "The blank only adds HfO₂ to HfO₂, which should shift nothing, yet its vacuum step lies 0.26 ± 0.05 V from that of the stack with no layer, for an unknown cause. So the zero of these shifts is unsure by about that much, and those from the blank were mostly more negative than the measured ones.", "threshold_shift_of_all_cells_V": {"mean": -0.292, "standard_error": 0.065, "cells": 128, "mean_from_the_stack_with_no_layer": -0.027}, "r2SCAN": {"vacuum_step_hafnia_less_silica_eV": -0.037, "slab_gap_eV": 2.527, "highest_filled_state_shares": {"O": 0.95, "Si": 0.0, "Hf": 0.05, "Nb": 0.0, "Ta": 0.0}, "lowest_empty_state_shares": {"O": 0.33, "Si": 0.01, "Hf": 0.02, "Nb": 0.64, "Ta": 0.0}, "threshold_shift_V": -1.824, "largest_force_left_eV_per_angstrom": 0.111, "dopants": {"Nb": {"effective_coordination_number": 4.43, "oxygen_bond_angstrom": 1.909, "share_of_its_oxygens_on_Si": 0.33, "share_of_its_oxygens_on_Hf": 0.46}, "Ta": {"effective_coordination_number": 4.42, "oxygen_bond_angstrom": 1.904, "share_of_its_oxygens_on_Si": 0.2, "share_of_its_oxygens_on_Hf": 0.6}}, "Si_O_Si_bridges": 41, "oxygens_on_one_Si": 14, "O_O_bonds": 0}, "structure_from_the_learned_potentials": {"cell_angstrom": [10.5, 10.5, 30.0], "elements": "O O O O Si O Si O O O O O Si O O Si Si Si O Si Si O O O Si O Si O O Si O O O Si O O O O O Si Si O O Si O O O O O Si Si O O O O O O Si Si O Si O O O Si Si O O Si O O Si O Hf Hf O O O O O O O O O O O O Hf O O Hf Hf O O O Hf Hf O O Hf O Hf Hf O Hf Hf Hf Hf O O Hf O Hf O O O O O O O O O O Hf O O O O Hf Hf Hf Hf O O O O Hf O Hf O O Hf O O O Nb O Nb O O Nb O O Nb Nb O O O O Ta O O O O O O O O Nb Ta O O", "tags": "0100111100100001010001101111000100100000111011001000101111110001101011012121122222111221122212221112111211211122221211112111212221121222222121111111111111111111111111111111", "positions_angstrom": [[7.958, 3.794, 7.804], [6.266, 8.743, 10.19], [5.118, 6.359, 5.504], [9.864, 5.05, 6.253], [3.075, 9.219, 9.835], [1.166, 3.341, 10.299], [4.028, 6.932, 11.927], [6.435, 1.498, 13.948], [9.252, 0.925, 7.955], [0.346, 1.408, 5.822], [4.508, 5.551, 11.185], [6.62, 9.999, 7.818], [1.799, 3.466, 8.766], [5.679, 4.941, 7.592], [5.818, 0.955, 5.645], [0.851, 9.106, 11.633], [1.825, 1.175, 6.5], [6.636, 10.09, 11.064], [1.164, 7.209, 6.711], [4.845, 2.131, 6.195], [5.746, 4.946, 5.96], [6.276, 3.596, 9.868], [7.776, 7.926, 20.091], [1.703, 10.051, 6.505], [1.768, 2.933, 11.796], [2.772, 6.414, 12.846], [8.907, 5.994, 12.098], [8.326, 4.492, 12.252], [5.318, 7.782, 7.833], [0.31, 5.913, 7.285], [3.46, 8.271, 6.159], [5.715, 3.29, 12.402], [8.858, 8.914, 8.984], [5.643, 9.071, 8.767], [5.32, 7.469, 12.779], [2.117, 8.838, 8.584], [7.311, 4.863, 5.495], [4.976, 3.59, 5.443], [1.847, 2.175, 7.788], [2.095, 8.552, 6.985], [9.546, 7.55, 9.588], [10.156, 9.958, 12.325], [10.135, 0.666, 10.175], [9.296, 1.217, 6.326], [0.002, 6.063, 12.491], [1.83, 3.921, 13.092], [4.357, 10.012, 9.085], [9.771, 6.56, 8.31], [8.689, 6.619, 10.606], [6.4, 3.652, 8.276], [5.002, 7.804, 6.233], [8.697, 2.614, 5.75], [0.31, 8.062, 10.502], [8.28, 0.032, 5.776], [8.704, 1.709, 12.289], [7.641, 0.438, 10.127], [0.764, 6.843, 14.879], [8.942, 0.046, 9.25], [9.22, 9.788, 17.173], [1.347, 8.37, 12.984], [6.719, 10.214, 6.18], [3.318, 1.574, 5.922], [5.481, 2.404, 7.706], [3.36, 2.457, 11.611], [10.031, 0.961, 11.765], [8.514, 4.124, 6.307], [3.388, 3.75, 9.296], [6.064, 8.851, 5.556], [6.86, 8.035, 13.169], [7.289, 9.361, 12.338], [1.253, 4.799, 8.017], [1.22, 6.772, 13.314], [6.251, 2.416, 22.733], [4.976, 8.92, 15.315], [7.716, 2.413, 24.126], [1.948, 5.916, 20.192], [5.022, 2.662, 18.642], [0.998, 5.916, 22.736], [0.998, 9.42, 22.733], [1.001, 2.419, 22.742], [8.974, 9.429, 22.535], [3.762, 7.67, 24.492], [4.896, 0.046, 16.398], [7.818, 0.727, 20.251], [7.576, 3.388, 17.437], [6.568, 4.161, 24.555], [3.725, 9.43, 22.536], [8.776, 9.596, 20.445], [3.203, 7.867, 15.505], [3.76, 4.168, 24.502], [5.138, 7.664, 23.026], [7.721, 5.913, 24.124], [3.587, 2.225, 14.286], [1.323, 7.668, 24.545], [8.976, 2.417, 22.543], [5.132, 0.666, 23.025], [3.558, 6.461, 17.12], [10.328, 0.65, 20.898], [6.755, 8.506, 14.683], [10.382, 0.669, 23.028], [5.316, 7.36, 16.718], [3.888, 5.945, 20.345], [4.097, 9.345, 20.148], [6.574, 7.664, 24.551], [1.243, 7.556, 19.388], [1.133, 0.608, 19.304], [7.721, 9.418, 24.122], [3.95, 2.273, 20.298], [9.991, 6.549, 18.667], [2.826, 4.953, 15.871], [2.47, 5.916, 24.122], [6.248, 9.415, 22.736], [2.469, 2.417, 24.13], [9.008, 4.168, 24.499], [9.818, 4.278, 20.813], [1.316, 0.666, 24.554], [3.333, 7.542, 18.875], [4.718, 4.147, 20.856], [7.235, 5.775, 19.092], [2.782, 2.405, 16.74], [9.008, 0.665, 24.5], [10.235, 7.661, 20.899], [4.828, 0.6, 20.932], [8.895, 6.064, 20.356], [6.565, 0.666, 24.551], [10.07, 2.119, 18.589], [3.758, 0.669, 24.498], [1.32, 4.17, 24.557], [10.386, 7.669, 23.023], [6.78, 7.704, 18.215], [9.354, 2.697, 16.636], [10.384, 4.165, 23.031], [4.829, 7.602, 20.975], [8.975, 5.919, 22.539], [9.012, 7.67, 24.492], [3.728, 5.914, 22.539], [2.469, 9.421, 24.12], [3.725, 2.421, 22.544], [5.133, 4.162, 23.03], [2.022, 2.198, 20.072], [6.249, 5.912, 22.74], [9.024, 2.377, 20.353], [10.151, 4.634, 16.698], [10.051, 8.726, 16.195], [1.936, 9.359, 20.11], [1.489, 8.784, 15.794], [5.44, 0.608, 11.404], [2.213, 3.409, 15.004], [3.364, 0.515, 18.779], [7.31, 3.409, 20.185], [4.639, 3.765, 10.791], [4.677, 5.328, 18.438], [9.952, 9.696, 18.692], [9.968, 6.419, 16.703], [4.795, 1.284, 13.146], [0.832, 1.731, 12.284], [7.998, 6.906, 13.074], [0.589, 2.695, 15.374], [8.343, 3.21, 14.788], [7.604, 2.938, 13.172], [5.528, 9.047, 18.886], [7.77, 9.212, 17.461], [9.226, 0.711, 16.461], [2.093, 9.935, 10.931], [4.473, 10.058, 13.674], [1.456, 7.28, 17.279], [2.327, 10.306, 15.19], [8.214, 6.676, 16.668], [3.21, 0.671, 16.89], [6.364, 3.973, 18.707], [3.614, 7.931, 10.707], [1.61, 10.008, 17.403]]}, "structure_after_r2SCAN": {"cell_angstrom": [10.5, 10.5, 30.0], "elements": "O O O O Si O Si O O O O O Si O O Si Si Si O Si Si O O O Si O Si O O Si O O O Si O O O O O Si Si O O Si O O O O O Si Si O O O O O O Si Si O Si O O O Si Si O O Si O O Si O Hf Hf O O O O O O O O O O O O Hf O O Hf Hf O O O Hf Hf O O Hf O Hf Hf O Hf Hf Hf Hf O O Hf O Hf O O O O O O O O O O Hf O O O O Hf Hf Hf Hf O O O O Hf O Hf O O Hf O O O Nb O Nb O O Nb O O Nb Nb O O O O Ta O O O O O O O O Nb Ta O O", "tags": "0100111100100001010001101111000100100000111011001000101111110001101011012121122222111221122212221112111211211122221211112111212221121222222121111111111111111111111111111111", "positions_angstrom": [[7.958, 3.794, 7.804], [6.253, 8.75, 10.192], [5.118, 6.359, 5.504], [9.864, 5.05, 6.253], [3.067, 9.23, 9.835], [1.138, 3.324, 10.276], [3.963, 6.926, 11.924], [6.335, 1.498, 13.904], [9.252, 0.925, 7.955], [0.346, 1.408, 5.822], [4.44, 5.555, 11.162], [6.62, 9.999, 7.818], [1.799, 3.466, 8.766], [5.679, 4.941, 7.592], [5.818, 0.955, 5.645], [0.819, 9.121, 11.586], [1.825, 1.175, 6.5], [6.592, 10.11, 11.071], [1.164, 7.209, 6.711], [4.845, 2.131, 6.195], [5.746, 4.946, 5.96], [6.253, 3.604, 9.864], [7.558, 7.962, 19.984], [1.703, 10.051, 6.505], [1.72, 2.91, 11.774], [2.703, 6.411, 12.835], [8.831, 6.003, 12.076], [8.243, 4.505, 12.203], [5.318, 7.782, 7.833], [0.31, 5.913, 7.285], [3.46, 8.271, 6.159], [5.623, 3.332, 12.397], [8.858, 8.914, 8.984], [5.643, 9.071, 8.767], [5.25, 7.468, 12.775], [2.117, 8.838, 8.584], [7.311, 4.863, 5.495], [4.976, 3.59, 5.443], [1.847, 2.175, 7.788], [2.095, 8.552, 6.985], [9.525, 7.546, 9.585], [10.098, 9.934, 12.287], [10.099, 0.683, 10.18], [9.296, 1.217, 6.326], [-0.068, 6.072, 12.436], [1.732, 3.924, 13.036], [4.357, 10.012, 9.085], [9.771, 6.56, 8.31], [8.632, 6.643, 10.587], [6.4, 3.652, 8.276], [5.002, 7.804, 6.233], [8.697, 2.614, 5.75], [0.305, 8.055, 10.466], [8.28, 0.032, 5.776], [8.673, 1.715, 12.307], [7.611, 0.437, 10.122], [0.598, 6.909, 14.798], [8.92, 0.047, 9.253], [8.964, 9.835, 17.057], [1.322, 8.375, 12.92], [6.719, 10.214, 6.18], [3.318, 1.574, 5.922], [5.481, 2.404, 7.706], [3.313, 2.444, 11.585], [9.984, 0.956, 11.776], [8.514, 4.124, 6.307], [3.375, 3.744, 9.276], [6.064, 8.851, 5.556], [6.788, 8.046, 13.173], [7.222, 9.377, 12.35], [1.253, 4.799, 8.017], [1.14, 6.787, 13.271], [6.0, 2.428, 22.638], [4.842, 8.919, 15.283], [7.464, 2.426, 24.03], [1.706, 5.935, 20.104], [4.802, 2.674, 18.537], [0.746, 5.928, 22.641], [0.747, 9.433, 22.637], [0.749, 2.432, 22.647], [8.722, 9.442, 22.44], [3.511, 7.682, 24.396], [4.692, 0.064, 16.317], [7.593, 0.742, 20.167], [7.376, 3.424, 17.379], [6.317, 4.174, 24.46], [3.474, 9.443, 22.441], [8.563, 9.623, 20.355], [3.008, 7.955, 15.474], [3.509, 4.18, 24.407], [4.887, 7.677, 22.931], [7.469, 5.925, 24.029], [3.471, 2.235, 14.282], [1.072, 7.681, 24.449], [8.725, 2.429, 22.448], [4.881, 0.679, 22.93], [3.337, 6.497, 17.052], [10.1, 0.67, 20.794], [6.642, 8.53, 14.674], [10.131, 0.681, 22.932], [5.112, 7.346, 16.631], [3.647, 5.959, 20.264], [3.851, 9.359, 20.057], [6.322, 7.676, 24.456], [0.996, 7.566, 19.307], [0.909, 0.628, 19.21], [7.469, 9.43, 24.026], [3.726, 2.288, 20.203], [9.755, 6.547, 18.584], [2.605, 4.99, 15.794], [2.219, 5.928, 24.026], [5.996, 9.428, 22.641], [2.218, 2.43, 24.035], [8.756, 4.18, 24.403], [9.567, 4.293, 20.706], [1.065, 0.678, 24.459], [3.09, 7.556, 18.789], [4.491, 4.162, 20.75], [6.978, 5.795, 19.039], [2.56, 2.434, 16.699], [8.756, 0.678, 24.405], [9.99, 7.682, 20.797], [4.583, 0.61, 20.827], [8.646, 6.077, 20.275], [6.314, 0.679, 24.455], [9.858, 2.158, 18.501], [3.507, 0.681, 24.403], [1.068, 4.182, 24.461], [10.134, 7.681, 22.928], [6.56, 7.737, 18.152], [9.161, 2.739, 16.614], [10.133, 4.178, 22.935], [4.594, 7.612, 20.871], [8.724, 5.931, 22.444], [8.761, 7.682, 24.397], [3.476, 5.926, 22.444], [2.218, 9.433, 24.025], [3.474, 2.433, 22.449], [4.881, 4.175, 22.935], [1.801, 2.2, 19.981], [5.998, 5.924, 22.644], [8.78, 2.398, 20.276], [9.939, 4.692, 16.551], [9.823, 8.777, 16.081], [1.691, 9.375, 20.01], [1.269, 8.833, 15.72], [5.398, 0.636, 11.385], [2.042, 3.417, 14.97], [3.143, 0.522, 18.667], [7.058, 3.417, 20.122], [4.609, 3.766, 10.787], [4.435, 5.34, 18.348], [9.707, 9.752, 18.565], [9.739, 6.471, 16.624], [4.676, 1.288, 13.14], [0.819, 1.685, 12.27], [7.93, 6.92, 13.061], [0.402, 2.731, 15.305], [8.16, 3.286, 14.755], [7.514, 2.948, 13.134], [5.264, 9.054, 18.769], [7.514, 9.255, 17.343], [8.991, 0.763, 16.347], [2.062, 9.963, 10.896], [4.322, 10.062, 13.62], [1.214, 7.312, 17.197], [2.057, 10.386, 15.097], [7.984, 6.706, 16.61], [3.001, 0.692, 16.783], [6.131, 3.989, 18.639], [3.578, 7.94, 10.709], [1.42, 10.0, 17.322]]}, "run_times": ["melt and quench of 2 cells with the learned potential PET-MAD, 64 runs (172 atoms): 2,526 to 6,703 s each on 4 vCPUs (AMD EPYC, Intel Xeon).", "r²SCAN relaxation, 128 runs (172 atoms): 105 to 1,336 s each on 16 vCPUs (AMD EPYC, Intel Xeon).", "HSE06 single point, 4 runs (172 atoms): 536 to 884 s each on 16 vCPUs (AMD EPYC)."]}